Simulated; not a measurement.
{"formula": "Lu2O3", "space_group": "C2/m", "property": "dielectric response", "method": {"name": "r²SCAN perturbation theory, at 0 K", "program": "dft", "known_error": "In our tests against measurements, in r²SCAN, electronic permittivities of main-group and closed-shell compounds were typically 4% too high (65 crystals), and static ones under 20 were 4% off (85, mostly measured at room temperature)."}, "notes": ["The indices and the reflectance, at normal incidence, hold well below the gap and above the vibrations, and the polarisability is by Clausius and Mossotti's relation. A single permittivity is a mean over directions, and the single index and the reflectance follow from the mean electronic permittivity. The principal indices are listed lowest first, and the birefringence is their spread.", "Tensors have x along a and y in the plane of a and b, and a Born tensor is that of the atom at its site's listed position, with a row for each direction of the field. An element's sites are numbered in the structure's order.", "The listed frequencies are harmonic, at Γ and transverse, with each degenerate set given once. Stability away from Γ wasn't calculated.", "The remaining notes are on the crystal's structure and ground state.", "The gap in r²SCAN is typically 20 to 30% too narrow, by our tests."], "caution": "The crystal's structure or ground state is in some doubt; see the notes after the results.", "structure": {"cell": {"a": 13.755, "b": 3.387, "c": 8.413, "beta": 100.39}, "sites": [["Lu", "4i", 0.1352, 0, 0.4867], ["Lu", "4i", 0.1914, 0, 0.1374], ["Lu", "4i", 0.4678, 0, 0.1853], ["O", "2a", 0, 0, 0], ["O", "4i", 0.0305, 0, 0.657], ["O", "4i", 0.292, 0, 0.3779], ["O", "4i", 0.3257, 0, 0.0323], ["O", "4i", 0.3727, 0, 0.7194]], "relaxed_in": "r²SCAN", "starting_structure": "a calculated one from the Materials Project"}, "values": {"static_permittivity": 19.9, "electronic_permittivity": 4.15, "ionic_permittivity": 15.8, "refractive_index": 2.04, "principal_refractive_indices": [2.008, 2.049, 2.052], "birefringence": 0.044, "reflectance_below_the_gap": 0.116, "electronic_polarisability_Å3_per_formula_unit": 7.85, "static_permittivity_tensor": [[22.7, 0, -2.6], [0, 17.4, 0], [-2.6, 0, 19.7]], "electronic_permittivity_tensor": [[4.03, 0, 0.01], [0, 4.21, 0], [0.01, 0, 4.2]], "born_charges_e": [{"site": "Lu1", "mean": 3.66, "tensor": [[3.62, 0, 0.01], [0, 3.67, 0], [-0.04, 0, 3.69]]}, {"site": "Lu2", "mean": 3.65, "tensor": [[3.48, 0, -0.23], [0, 3.52, 0], [-0.21, 0, 3.94]]}, {"site": "Lu3", "mean": 3.73, "tensor": [[3.58, 0, 0.29], [0, 3.96, 0], [0.3, 0, 3.65]]}, {"site": "O1", "mean": -2.51, "tensor": [[-2.19, 0, 0.04], [0, -2.81, 0], [0.1, 0, -2.52]]}, {"site": "O2", "mean": -2.45, "tensor": [[-2.33, 0, 0.38], [0, -2.5, 0], [0.35, 0, -2.5]]}, {"site": "O3", "mean": -2.43, "tensor": [[-2.27, 0, -0.39], [0, -2.39, 0], [-0.44, 0, -2.62]]}, {"site": "O4", "mean": -2.44, "tensor": [[-2.7, 0, -0.02], [0, -2.2, 0], [0, 0, -2.42]]}, {"site": "O5", "mean": -2.47, "tensor": [[-2.28, 0, -0.06], [0, -2.65, 0], [-0.01, 0, -2.48]]}], "infrared_active_frequencies_cm-1": [73, 83, 96, 103, 132, 177, 214, 251, 267, 294, 314, 322, 380, 389, 426, 442, 463, 496, 551, 590, 612], "permittivity_that_each_adds": [0.44, 1.89, 0.1, 0.42, 1.55, 0.85, 1.89, 1.0, 3.15, 2.74, 0.0, 0.24, 0.11, 0.69, 0.19, 0.12, 0.15, 0.13, 0.08, 0.02, 0.01], "other_optical_frequencies_cm-1": [66, 86, 97, 111, 115, 124, 162, 173, 216, 277, 294, 323, 407, 424, 450, 453, 461, 491, 534, 618, 641], "highest_polar_longitudinal_frequency_cm-1": 643}, "measured": ["Measured on Lu2O3 (Ia-3): electronic permittivity 4.", "Measured on Lu2O3 (Ia-3): highest zone-centre phonon 612 cm⁻¹ (Raman).", "Measured: refractive index 1.99 (B, at 589 nm).", "Measured: refractive index 1.99 (B-type, at 589 nm, only one index listed).", "Measured on Lu2O3 (Ia-3): static permittivity 12.9 (293 K, at 0.5 to 1.5 MHz).", "Measured on Lu2O3 (Ia-3): static permittivity 12.9 (polycrystal, 298 K).", "Measured on Lu2O3 (cubic, Ia-3): static permittivity 12.5 (bulk value)."], "ground_state": {"method": "r²SCAN", "program": "dft", "energy_above_hull_meV_per_atom": 43, "magnetic_order": "none"}, "notes_on_the_results": {"notes": ["Of the 15.8 that the ions add to the mean permittivity, 3.15 comes from the vibration at 267 cm⁻¹ (kinetic energy 91% O), 2.74 from that at 294 cm⁻¹ (89% O and 11% Lu) and 1.89 from that at 214 cm⁻¹ (58% O and 42% Lu). The lowest vibration that adds 0.1 or more is at 73 cm⁻¹ (93% Lu), and adds 0.44. The polar vibrations' mean frequency, weighted by what each adds and taken over inverse squares, is 154 cm⁻¹.", "The lowest optical vibration's kinetic energy is 95% Lu, and the highest one's 99% O.", "The structure's symmetry forbids piezoelectricity.", "The remaining notes are on the crystal's structure and ground state.", "The crystal lies 43 meV per atom above another structure of this formula, a measured one (COD 1537844) in space group Ia-3."]}, "run_times": {"this_property": ["r²SCAN DFPT Γ-point phonons, permittivity and Born charges with their ground state (15 atoms, 60 k-points, further k-points of its own for the field's response): 45 s on 16 vCPUs (AMD EPYC)."]}}